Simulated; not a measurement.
{"formula": "Rb2KAt3", "space_group": "P-3m1", "property": "band gap", "method": {"name": "HSE06, without phonons or spin–orbit coupling, but for the values that name the coupling", "program": "dft", "known_error": "We have no test against measurement on compounds of At, and in our tests on ten ionic halides to which it gave 4 to 6 eV, HSE06 was 1.1 to 2.6 eV narrower than the measured band gap."}, "notes": ["The change that spin–orbit coupling makes to the gap is from HSE06 made self-consistent with it.", "The remaining notes are on the crystal's structure and ground state.", "Nearly all the compounds of At from which the hull is built are copies of like elements' compounds, so a missing competing phase is likelier than usual.", "Spin–orbit coupling, left out unless a result names it, is strong in At. In our r²SCAN tests it raised four astatides' formation energies by 0.2 eV per At atom, lowered KAtF₄'s by as much, and narrowed the astatides' gaps by up to 0.9 eV."], "values": {"band_gap_eV": 3.94, "gap_type": "direct", "valence_top_at": "Γ", "conduction_bottom_at": "Γ", "least_direct_gap_eV": 3.94, "band_gap_with_spin_orbit_eV": 3.01, "least_direct_gap_with_spin_orbit_eV": 3.01}, "structure": {"cell": {"a": 5.209, "c": 12.79}, "sites": [["Rb", "2d", "1/3", "2/3", 0.3284], ["K", "1a", 0, 0, 0], ["At", "1b", 0, 0, 0.5], ["At", "2d", "1/3", "2/3", 0.8435]], "relaxed_in": "r²SCAN+rVV10", "starting_structure": "a guess, made by putting other elements into another crystal's structure, with its cell estimated from like compounds, by learned potentials and a fit to DFT's volumes"}, "ground_state": {"method": "r²SCAN+rVV10", "program": "dft", "energy_above_hull_meV_per_atom": 1, "band_gap_eV": 3.53, "band_gap_with_spin_orbit_eV": 2.7, "magnetic_order": "none"}, "run_times": {"this_property": ["HSE06 single point with band energies (6 atoms, 36 k-points, bands at 3 k-points): 19 s on 16 vCPUs (AMD EPYC).", "HSE06 single point (6 atoms, 36 k-points): 8 s on 16 vCPUs (AMD EPYC).", "HSE06+SOC single point (6 atoms, 36 k-points): 2.0 min on 16 vCPUs (AMD EPYC).", "Together these used 39 vCPU-minutes."]}}